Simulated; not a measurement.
{"material": "amorphous Si₀.₈P₀.₂O₂.₁ on GaN", "family": "amorphous insulators on GaN and silicon carbide", "design": {"channel": "GaN", "host": "Si", "guest": "P", "share": 0.2, "nitrogen": 0}, "what": "one periodic stack of amorphous Si₀.₈P₀.₂O₂.₁ and GaN(0001), with two interfaces", "formula": "Ga120H18N120O93P8Si32", "method": "Quenched from the melt with the learned potential PET-MAD, and partly relaxed in r²SCAN with the channel's inner planes held. The barriers use this stack's line-up, HSE06 edges for the channel, and dielectric-dependent PBE0 edges for the vibrating glass. The channel is two mirrored halves, whose backs are capped with hydrogen and face each other across a gap.", "check_against_measurements": {"summary": "Barriers for holes were compared with 18 photoemission values from three groups, mostly of simple oxides on GaN. A change of insulator within one group's values was 0.63 eV off, against 1.03 eV for predicting no change, but among the metal oxides alone it was hardly better than predicting no change. Barriers for electrons failed the same check (1.6 eV off, no better than no change), and oxynitrides, the interface's own dipole and the other properties are unchecked.", "properties": {"barrier for holes": {"bar": "missed, with an error in a change of 0.63 eV, where 0.5 was allowed and predicting no change gives 1.03", "least_change_taken_as_resolved": "0.65 eV"}}, "failed": {"barrier for electrons": "an error in a change of 1.63 eV, against a bar of 0.50 and 1.60 for predicting no change"}}, "known_limit": "Against 12 measured cases on GaN and SiC, ten of this method's conduction edges were within about 0.8 eV, as often high as low. MgO's was about 3 eV too low, and that of an oxide of Al and Ti 1.5 eV too high. So a change in the barrier for electrons between insulators was no better than predicting none.", "caveats": ["By our own rule, a cell is partly crystallised if its cations' strongest Bragg peak is over half a perfect crystal's. Glassy ones have 0.15 to 0.4 of it, and some lie between.", "The hybrid's gaps of these glasses can miss those of real films by about 2 eV either way. Silica's is 9.9 eV against a measured 8.9 (Afanas'ev and Stesmans, 2000), and MgO's barriers on GaN are 2.3 eV for holes and 0.1 for electrons, against a measured 1.2 and 2.8 (Supardan and colleagues, 2019)."], "against_photoemission": "This very pair wasn't compared. In the check's SiO₂ on GaN, the barrier for holes is within 0.1 eV of the median of 2 series of measurements (whose values span 1.2 eV). This design may miss by another amount.", "quench_ps": 13.8, "partly_crystallised": false, "strongest_bragg_peak_of_the_cations": 0.251, "barriers_ev": {"electrons": 4.237, "holes": 1.836}, "r2scan_gap_at_one_k_point_ev": 2.163, "largest_force_left_ev_angstrom": 0.045, "structure_from_learned_potential": {"lattice_angstrom": [[9.567, 5.524, 0.0], [-9.567, 5.524, 0.0], [0.0, 0.0, 47.679]], "sites_fractional": [["Ga", 0.0001, 0.508, 0.5888], ["Ga", 0.1644, 0.8416, 0.5876], ["Ga", 0.996, 0.0087, 0.5867], ["Ga", 0.1617, 0.3328, 0.5915], ["Ga", 0.3439, 0.6705, 0.5893], ["Ga", 0.3339, 0.1688, 0.5892], ["Ga", 0.4989, 0.5028, 0.5824], ["Ga", 0.665, 0.8378, 0.5898], ["Ga", 0.4944, 0.9949, 0.59], ["Ga", 0.6712, 0.3402, 0.587], ["Ga", 0.8324, 0.6735, 0.5865], ["Ga", 0.8348, 0.1728, 0.5883], ["N", 0.1719, 0.6714, 0.577], ["N", 0.3337, 0.0039, 0.5751], ["N", 0.1701, 0.1735, 0.5756], ["N", 0.3288, 0.4969, 0.5754], ["N", 0.5031, 0.8371, 0.5738], ["N", 0.5016, 0.3364, 0.5749], ["N", 0.6637, 0.6706, 0.5746], ["N", 0.8269, 0.0049, 0.5734], ["N", 0.6622, 0.1673, 0.5764], ["N", 0.8377, 0.5075, 0.5736], ["N", 0.996, 0.8407, 0.574], ["N", 0.0017, 0.3412, 0.5758], ["Ga", 0.1677, 0.6672, 0.5348], ["Ga", 0.3341, 0.0006, 0.5343], ["Ga", 0.1676, 0.1682, 0.5345], ["Ga", 0.3306, 0.4993, 0.5338], ["Ga", 0.5012, 0.8344, 0.534], ["Ga", 0.4999, 0.3322, 0.5334], ["Ga", 0.6674, 0.6691, 0.5333], ["Ga", 0.8318, 0.0004, 0.5335], ["Ga", 0.6655, 0.1653, 0.5347], ["Ga", 0.8345, 0.5008, 0.5333], ["Ga", 0.9998, 0.8348, 0.5335], ["Ga", 0.0004, 0.3342, 0.5345], ["N", 0.0, 0.5, 0.5206], ["N", 0.1667, 0.8333, 0.5206], ["N", 0.0, 0.0, 0.5206], ["N", 0.1667, 0.3333, 0.5206], ["N", 0.3333, 0.6667, 0.5206], ["N", 0.3333, 0.1667, 0.5206], ["N", 0.5, 0.5, 0.5206], ["N", 0.6667, 0.8333, 0.5206], ["N", 0.5, 0.0, 0.5206], ["N", 0.6667, 0.3333, 0.5206], ["N", 0.8333, 0.6667, 0.5206], ["N", 0.8333, 0.1667, 0.5206], ["Ga", 0.0, 0.5, 0.4795], ["Ga", 0.1667, 0.8333, 0.4795], ["Ga", 0.0, 0.0, 0.4795], ["Ga", 0.1667, 0.3333, 0.4795], ["Ga", 0.3333, 0.6667, 0.4795], ["Ga", 0.3333, 0.1667, 0.4795], ["Ga", 0.5, 0.5, 0.4795], ["Ga", 0.6667, 0.8333, 0.4795], ["Ga", 0.5, 0.0, 0.4795], ["Ga", 0.6667, 0.3333, 0.4795], ["Ga", 0.8333, 0.6667, 0.4795], ["Ga", 0.8333, 0.1667, 0.4795], ["N", 0.1667, 0.6667, 0.4661], ["N", 0.3333, 1.0, 0.4661], ["N", 0.1667, 0.1667, 0.4661], ["N", 0.3333, 0.5, 0.4661], ["N", 0.5, 0.8333, 0.4661], ["N", 0.5, 0.3333, 0.4661], ["N", 0.6667, 0.6667, 0.4661], ["N", 0.8333, 1.0, 0.4661], ["N", 0.6667, 0.1667, 0.4661], ["N", 0.8333, 0.5, 0.4661], ["N", 0.0, 0.8333, 0.4661], ["N", 1.0, 0.3333, 0.4661], ["Ga", 0.1667, 0.6667, 0.4251], ["Ga", 0.3333, 1.0, 0.4251], ["Ga", 0.1667, 0.1667, 0.4251], ["Ga", 0.3333, 0.5, 0.4251], ["Ga", 0.5, 0.8333, 0.4251], ["Ga", 0.5, 0.3333, 0.4251], ["Ga", 0.6667, 0.6667, 0.4251], ["Ga", 0.8333, 1.0, 0.4251], ["Ga", 0.6667, 0.1667, 0.4251], ["Ga", 0.8333, 0.5, 0.4251], ["Ga", 0.0, 0.8333, 0.4251], ["Ga", 1.0, 0.3333, 0.4251], ["N", 0.0, 0.5, 0.4116], ["N", 0.1667, 0.8333, 0.4116], ["N", 0.0, 0.0, 0.4116], ["N", 0.1667, 0.3333, 0.4116], ["N", 0.3333, 0.6667, 0.4116], ["N", 0.3333, 0.1667, 0.4116], ["N", 0.5, 0.5, 0.4116], ["N", 0.6667, 0.8333, 0.4116], ["N", 0.5, 0.0, 0.4116], ["N", 0.6667, 0.3333, 0.4116], ["N", 0.8333, 0.6667, 0.4116], ["N", 0.8333, 0.1667, 0.4116], ["Ga", 0.0, 0.5, 0.3706], ["Ga", 0.1667, 0.8333, 0.3706], ["Ga", 0.0, 0.0, 0.3706], ["Ga", 0.1667, 0.3333, 0.3706], ["Ga", 0.3333, 0.6667, 0.3706], ["Ga", 0.3333, 0.1667, 0.3706], ["Ga", 0.5, 0.5, 0.3706], ["Ga", 0.6667, 0.8333, 0.3706], ["Ga", 0.5, 0.0, 0.3706], ["Ga", 0.6667, 0.3333, 0.3706], ["Ga", 0.8333, 0.6667, 0.3706], ["Ga", 0.8333, 0.1667, 0.3706], ["N", 0.1667, 0.6667, 0.3572], ["N", 0.3333, 1.0, 0.3572], ["N", 0.1667, 0.1667, 0.3572], ["N", 0.3333, 0.5, 0.3572], ["N", 0.5, 0.8333, 0.3572], ["N", 0.5, 0.3333, 0.3572], ["N", 0.6667, 0.6667, 0.3572], ["N", 0.8333, 1.0, 0.3572], ["N", 0.6667, 0.1667, 0.3572], ["N", 0.8333, 0.5, 0.3572], ["N", 0.0, 0.8333, 0.3572], ["N", 1.0, 0.3333, 0.3572], ["H", 0.3333, 1.0, 0.3358], ["H", 0.1667, 0.1667, 0.3358], ["H", 0.3333, 0.5, 0.3358], ["H", 0.5, 0.8333, 0.3358], ["H", 0.6667, 0.6667, 0.3358], ["H", 0.6667, 0.1667, 0.3358], ["H", 0.8333, 0.5, 0.3358], ["H", 0.0, 0.8333, 0.3358], ["H", 1.0, 0.3333, 0.3358], ["Ga", 0.9989, 0.496, 0.0021], ["Ga", 0.1659, 0.8244, 0.9993], ["Ga", 0.0187, 0.0002, 0.9979], ["Ga", 0.1642, 0.3311, 0.9985], ["Ga", 0.3358, 0.657, 0.9992], ["Ga", 0.3453, 0.166, 0.0023], ["Ga", 0.5133, 0.4988, 0.9981], ["Ga", 0.6735, 0.834, 0.0004], ["Ga", 0.5034, 0.9951, 0.0015], ["Ga", 0.6544, 0.3205, 0.0011], ["Ga", 0.8353, 0.6645, 0.9988], ["Ga", 0.8373, 0.1646, 0.0039], ["N", 0.1702, 0.6614, 0.013], ["N", 0.3335, 0.9925, 0.0133], ["N", 0.1761, 0.1714, 0.0128], ["N", 0.3382, 0.4911, 0.0121], ["N", 0.5007, 0.8274, 0.0132], ["N", 0.5004, 0.3346, 0.016], ["N", 0.6709, 0.6679, 0.0133], ["N", 0.8465, 0.9995, 0.0124], ["N", 0.6676, 0.1603, 0.015], ["N", 0.8272, 0.4913, 0.0125], ["N", 0.0023, 0.8288, 0.0132], ["N", 0.0046, 0.3325, 0.0155], ["Ga", 0.1679, 0.6666, 0.0542], ["Ga", 0.3329, 0.9987, 0.0546], ["Ga", 0.1675, 0.1679, 0.054], ["Ga", 0.3342, 0.4978, 0.0535], ["Ga", 0.4997, 0.8319, 0.0544], ["Ga", 0.4999, 0.3344, 0.0556], ["Ga", 0.6669, 0.6662, 0.054], ["Ga", 0.8357, 0.9992, 0.0541], ["Ga", 0.6664, 0.1662, 0.0554], ["Ga", 0.832, 0.4991, 0.054], ["Ga", 0.0, 0.8329, 0.0539], ["Ga", 0.0017, 0.3338, 0.0555], ["N", 0.0, 0.5, 0.0679], ["N", 0.1667, 0.8333, 0.0679], ["N", 0.0, 0.0, 0.0679], ["N", 0.1667, 0.3333, 0.0679], ["N", 0.3333, 0.6667, 0.0679], ["N", 0.3333, 0.1667, 0.0679], ["N", 0.5, 0.5, 0.0679], ["N", 0.6667, 0.8333, 0.0679], ["N", 0.5, 0.0, 0.0679], ["N", 0.6667, 0.3333, 0.0679], ["N", 0.8333, 0.6667, 0.0679], ["N", 0.8333, 0.1667, 0.0679], ["Ga", 0.0, 0.5, 0.1089], ["Ga", 0.1667, 0.8333, 0.1089], ["Ga", 0.0, 0.0, 0.1089], ["Ga", 0.1667, 0.3333, 0.1089], ["Ga", 0.3333, 0.6667, 0.1089], ["Ga", 0.3333, 0.1667, 0.1089], ["Ga", 0.5, 0.5, 0.1089], ["Ga", 0.6667, 0.8333, 0.1089], ["Ga", 0.5, 0.0, 0.1089], ["Ga", 0.6667, 0.3333, 0.1089], ["Ga", 0.8333, 0.6667, 0.1089], ["Ga", 0.8333, 0.1667, 0.1089], ["N", 0.1667, 0.6667, 0.1224], ["N", 0.3333, 1.0, 0.1224], ["N", 0.1667, 0.1667, 0.1224], ["N", 0.3333, 0.5, 0.1224], ["N", 0.5, 0.8333, 0.1224], ["N", 0.5, 0.3333, 0.1224], ["N", 0.6667, 0.6667, 0.1224], ["N", 0.8333, 1.0, 0.1224], ["N", 0.6667, 0.1667, 0.1224], ["N", 0.8333, 0.5, 0.1224], ["N", 0.0, 0.8333, 0.1224], ["N", 1.0, 0.3333, 0.1224], ["Ga", 0.1667, 0.6667, 0.1634], ["Ga", 0.3333, 1.0, 0.1634], ["Ga", 0.1667, 0.1667, 0.1634], ["Ga", 0.3333, 0.5, 0.1634], ["Ga", 0.5, 0.8333, 0.1634], ["Ga", 0.5, 0.3333, 0.1634], ["Ga", 0.6667, 0.6667, 0.1634], ["Ga", 0.8333, 1.0, 0.1634], ["Ga", 0.6667, 0.1667, 0.1634], ["Ga", 0.8333, 0.5, 0.1634], ["Ga", 0.0, 0.8333, 0.1634], ["Ga", 1.0, 0.3333, 0.1634], ["N", 0.0, 0.5, 0.1768], ["N", 0.1667, 0.8333, 0.1768], ["N", 0.0, 0.0, 0.1768], ["N", 0.1667, 0.3333, 0.1768], ["N", 0.3333, 0.6667, 0.1768], ["N", 0.3333, 0.1667, 0.1768], ["N", 0.5, 0.5, 0.1768], ["N", 0.6667, 0.8333, 0.1768], ["N", 0.5, 0.0, 0.1768], ["N", 0.6667, 0.3333, 0.1768], ["N", 0.8333, 0.6667, 0.1768], ["N", 0.8333, 0.1667, 0.1768], ["Ga", 0.0, 0.5, 0.2179], ["Ga", 0.1667, 0.8333, 0.2179], ["Ga", 0.0, 0.0, 0.2179], ["Ga", 0.1667, 0.3333, 0.2179], ["Ga", 0.3333, 0.6667, 0.2179], ["Ga", 0.3333, 0.1667, 0.2179], ["Ga", 0.5, 0.5, 0.2179], ["Ga", 0.6667, 0.8333, 0.2179], ["Ga", 0.5, 0.0, 0.2179], ["Ga", 0.6667, 0.3333, 0.2179], ["Ga", 0.8333, 0.6667, 0.2179], ["Ga", 0.8333, 0.1667, 0.2179], ["N", 0.1667, 0.6667, 0.2313], ["N", 0.3333, 1.0, 0.2313], ["N", 0.1667, 0.1667, 0.2313], ["N", 0.3333, 0.5, 0.2313], ["N", 0.5, 0.8333, 0.2313], ["N", 0.5, 0.3333, 0.2313], ["N", 0.6667, 0.6667, 0.2313], ["N", 0.8333, 1.0, 0.2313], ["N", 0.6667, 0.1667, 0.2313], ["N", 0.8333, 0.5, 0.2313], ["N", 0.0, 0.8333, 0.2313], ["N", 1.0, 0.3333, 0.2313], ["H", 0.3333, 1.0, 0.2527], ["H", 0.1667, 0.1667, 0.2527], ["H", 0.3333, 0.5, 0.2527], ["H", 0.5, 0.8333, 0.2527], ["H", 0.6667, 0.6667, 0.2527], ["H", 0.6667, 0.1667, 0.2527], ["H", 0.8333, 0.5, 0.2527], ["H", 0.0, 0.8333, 0.2527], ["H", 1.0, 0.3333, 0.2527], ["Si", 0.9846, 0.3602, 0.7632], ["Si", 0.6484, 0.8995, 0.7476], ["P", 0.0685, 0.7842, 0.8977], ["O", 0.3968, 0.4197, 0.7517], ["O", 0.3239, 0.3544, 0.6586], ["O", 0.4528, 0.038, 0.6936], ["O", 0.3672, 0.125, 0.7976], ["O", 0.7569, 0.417, 0.7986], ["O", 0.0855, 0.7995, 0.7277], ["O", 0.6157, 0.1693, 0.9246], ["O", 0.5098, 0.1924, 0.9742], ["O", 0.4311, 0.6853, 0.6234], ["O", 0.3423, 0.0014, 0.7494], ["P", 0.9649, 0.327, 0.9531], ["Si", 0.8588, 0.369, 0.7075], ["P", 0.7681, 0.9715, 0.887], ["Si", 0.5441, 0.5418, 0.8964], ["O", 0.8658, 0.3528, 0.8376], ["O", 0.1983, 0.4798, 0.6771], ["O", 0.1957, 0.7644, 0.7719], ["Si", 0.371, 0.2643, 0.8091], ["O", 0.5292, 0.767, 0.8231], ["Si", 0.7858, 0.6825, 0.7744], ["O", 0.4155, 0.5081, 0.9172], ["Si", 0.6035, 0.8992, 0.9399], ["O", 0.8494, 0.6694, 0.9608], ["O", 0.5664, 0.9546, 0.7283], ["O", 0.4868, 0.272, 0.6759], ["Si", 0.2854, 0.41, 0.7756], ["O", 0.6752, 0.6833, 0.797], ["O", 0.8551, 0.7354, 0.707], ["O", 0.7474, 0.4269, 0.93], ["O", 0.847, 0.5607, 0.8448], ["O", 0.4513, 0.1373, 0.8743], ["Si", 0.4522, 0.8968, 0.7033], ["Si", 0.8551, 0.9769, 0.6422], ["Si", 0.2253, 0.661, 0.8858], ["O", 0.7916, 0.517, 0.6694], ["O", 0.5469, 0.631, 0.8692], ["O", 0.7039, 0.3921, 0.6241], ["O", 0.5246, 0.3922, 0.8847], ["Si", 0.3452, 0.2181, 0.658], ["O", 0.483, 0.7727, 0.9218], ["O", 0.0919, 0.3089, 0.9594], ["O", 0.7307, 0.9956, 0.7746], ["O", 0.8052, 0.6525, 0.6249], ["Si", 0.0504, 0.6546, 0.7867], ["O", 0.2188, 0.7963, 0.8983], ["O", 0.798, 0.0682, 0.6606], ["O", 0.9335, 0.5342, 0.7129], ["O", 0.2253, 0.5704, 0.9121], ["P", 0.4896, 0.274, 0.8632], ["Si", 0.0641, 0.0658, 0.6832], ["O", 0.121, 0.8444, 0.6241], ["O", 0.093, 0.6699, 0.8194], ["O", 0.8477, 0.2496, 0.6249], ["O", 0.1476, 0.3665, 0.6289], ["O", 0.3596, 0.7127, 0.8658], ["O", 0.9719, 0.5637, 0.6297], ["O", 0.8321, 0.2037, 0.9664], ["O", 0.6836, 0.5475, 0.7545], ["O", 0.867, 0.8308, 0.758], ["Si", 0.4127, 0.7952, 0.6434], ["O", 0.9928, 0.4696, 0.9638], ["O", 0.8787, 0.2485, 0.7857], ["O", 0.743, 0.8898, 0.7227], ["O", 0.018, 0.0156, 0.7154], ["O", 0.2419, 0.7141, 0.6452], ["O", 0.7222, 0.8567, 0.6264], ["Si", 0.4916, 0.1017, 0.9461], ["Si", 0.7255, 0.118, 0.7926], ["O", 0.6823, 0.6131, 0.9152], ["O", 0.1395, 0.3786, 0.7624], ["O", 0.377, 0.2752, 0.8432], ["Si", 0.2335, 0.8397, 0.7418], ["O", 0.5885, 0.4768, 0.9645], ["O", 0.5193, 0.9721, 0.9581], ["O", 0.9349, 0.9397, 0.6659], ["O", 0.6894, 0.2831, 0.7085], ["O", 0.0766, 0.2161, 0.6743], ["O", 0.7199, 0.0014, 0.9164], ["O", 0.1172, 0.0338, 0.964], ["O", 0.5105, 0.397, 0.7965], ["O", 0.3612, 0.1803, 0.6265], ["O", 0.515, 0.2654, 0.7516], ["O", 0.0945, 0.9162, 0.9139], ["O", 0.676, 0.8521, 0.9625], ["Si", 0.9741, 0.6916, 0.7044], ["O", 0.917, 0.3114, 0.7321], ["O", 0.2419, 0.2786, 0.7973], ["Si", 0.3645, 0.6112, 0.9302], ["O", 0.0543, 0.7373, 0.6748], ["O", 0.9554, 0.6502, 0.9079], ["Si", 0.5349, 0.4125, 0.7624], ["P", 0.7998, 0.2054, 0.6548], ["O", 0.469, 0.9421, 0.6268], ["Si", 0.5144, 0.749, 0.8567], ["O", 0.3727, 0.5521, 0.7941], ["P", 0.1864, 0.364, 0.6604], ["Si", 0.8775, 0.8697, 0.7251], ["Si", 0.4531, 0.1218, 0.7698], ["Si", 0.1753, 0.9546, 0.9446], ["O", 0.9206, 0.682, 0.7867], ["O", 0.5849, 0.1108, 0.7807], ["O", 0.6504, 0.1771, 0.6585], ["O", 0.3415, 0.6081, 0.963], ["Si", 0.7223, 0.5518, 0.9426], ["O", 0.9132, 0.3175, 0.9222], ["O", 0.6275, 0.9005, 0.8699], ["O", 0.4747, 0.825, 0.6754], ["O", 0.8463, 0.8983, 0.8883], ["O", 0.1736, 0.8269, 0.9613], ["O", 0.0846, 0.574, 0.8674], ["Si", 0.7859, 0.2026, 0.8548], ["P", 0.7725, 0.4182, 0.8289], ["Si", 0.5683, 0.1952, 0.6859], ["O", 0.8926, 0.3194, 0.6763], ["O", 0.5375, 0.7554, 0.7634], ["Si", 0.0186, 0.6505, 0.849], ["O", 0.8513, 0.119, 0.8717], ["O", 0.9777, 0.0765, 0.6205], ["Si", 0.1032, 0.7224, 0.6446], ["O", 0.6233, 0.3341, 0.8427], ["O", 0.339, 0.0571, 0.9352], ["O", 0.3068, 0.7895, 0.7186], ["O", 0.7079, 0.1041, 0.8272], ["O", 0.2157, 0.0887, 0.6746], ["P", 0.8066, 0.528, 0.6389], ["O", 0.0514, 0.7971, 0.8647], ["Si", 0.7583, 0.3043, 0.9144], ["O", 0.0065, 0.5093, 0.7718], ["O", 0.7457, 0.2704, 0.8813], ["Si", 0.5296, 0.6888, 0.7943]]}, "structure_after_r2scan": {"lattice_angstrom": [[9.567, 5.524, 0.0], [-9.567, 5.524, 0.0], [0.0, 0.0, 47.679]], "sites_fractional": [["Ga", 0.9994, 0.5068, 0.589], ["Ga", 0.1641, 0.8407, 0.5879], ["Ga", 0.9962, 0.0082, 0.5869], ["Ga", 0.1614, 0.3324, 0.5916], ["Ga", 0.3433, 0.6694, 0.5895], ["Ga", 0.3327, 0.1678, 0.5893], ["Ga", 0.4989, 0.5029, 0.583], ["Ga", 0.6661, 0.8378, 0.5895], ["Ga", 0.4934, 0.9933, 0.5901], ["Ga", 0.6702, 0.3387, 0.587], ["Ga", 0.8321, 0.6724, 0.5865], ["Ga", 0.8344, 0.1718, 0.5884], ["N", 0.1712, 0.6707, 0.5772], ["N", 0.3331, 0.0031, 0.5751], ["N", 0.1694, 0.1731, 0.5755], ["N", 0.3286, 0.4966, 0.5755], ["N", 0.5028, 0.8357, 0.5739], ["N", 0.5008, 0.336, 0.5751], ["N", 0.6639, 0.6704, 0.5745], ["N", 0.8276, 0.0051, 0.5733], ["N", 0.6615, 0.1661, 0.5764], ["N", 0.8372, 0.5064, 0.5736], ["N", 0.9956, 0.8399, 0.5741], ["N", 0.001, 0.3403, 0.5759], ["Ga", 0.1676, 0.6671, 0.535], ["Ga", 0.3341, 0.0005, 0.5344], ["Ga", 0.1674, 0.1682, 0.5346], ["Ga", 0.3307, 0.4992, 0.534], ["Ga", 0.5012, 0.8343, 0.5341], ["Ga", 0.4997, 0.3323, 0.5336], ["Ga", 0.6673, 0.6689, 0.5334], ["Ga", 0.8319, 0.0005, 0.5336], ["Ga", 0.6654, 0.165, 0.5348], ["Ga", 0.8346, 0.5008, 0.5334], ["Ga", 0.9997, 0.8347, 0.5336], ["Ga", 0.0004, 0.3342, 0.5346], ["N", 0.0, 0.5, 0.5206], ["N", 0.1667, 0.8333, 0.5206], ["N", 0.0, 0.0, 0.5206], ["N", 0.1667, 0.3333, 0.5206], ["N", 0.3333, 0.6667, 0.5206], ["N", 0.3333, 0.1667, 0.5206], ["N", 0.5, 0.5, 0.5206], ["N", 0.6667, 0.8333, 0.5206], ["N", 0.5, 0.0, 0.5206], ["N", 0.6667, 0.3333, 0.5206], ["N", 0.8333, 0.6667, 0.5206], ["N", 0.8333, 0.1667, 0.5206], ["Ga", 0.0, 0.5, 0.4795], ["Ga", 0.1667, 0.8333, 0.4795], ["Ga", 0.0, 0.0, 0.4795], ["Ga", 0.1667, 0.3333, 0.4795], ["Ga", 0.3333, 0.6667, 0.4795], ["Ga", 0.3333, 0.1667, 0.4795], ["Ga", 0.5, 0.5, 0.4795], ["Ga", 0.6667, 0.8333, 0.4795], ["Ga", 0.5, 0.0, 0.4795], ["Ga", 0.6667, 0.3333, 0.4795], ["Ga", 0.8333, 0.6667, 0.4795], ["Ga", 0.8333, 0.1667, 0.4795], ["N", 0.1667, 0.6667, 0.4661], ["N", 0.3333, 1.0, 0.4661], ["N", 0.1667, 0.1667, 0.4661], ["N", 0.3333, 0.5, 0.4661], ["N", 0.5, 0.8333, 0.4661], ["N", 0.5, 0.3333, 0.4661], ["N", 0.6667, 0.6667, 0.4661], ["N", 0.8333, 1.0, 0.4661], ["N", 0.6667, 0.1667, 0.4661], ["N", 0.8333, 0.5, 0.4661], ["N", 0.0, 0.8333, 0.4661], ["N", 1.0, 0.3333, 0.4661], ["Ga", 0.1667, 0.6667, 0.4251], ["Ga", 0.3333, 1.0, 0.4251], ["Ga", 0.1667, 0.1667, 0.4251], ["Ga", 0.3333, 0.5, 0.4251], ["Ga", 0.5, 0.8333, 0.4251], ["Ga", 0.5, 0.3333, 0.4251], ["Ga", 0.6667, 0.6667, 0.4251], ["Ga", 0.8333, 1.0, 0.4251], ["Ga", 0.6667, 0.1667, 0.4251], ["Ga", 0.8333, 0.5, 0.4251], ["Ga", 0.0, 0.8333, 0.4251], ["Ga", 1.0, 0.3333, 0.4251], ["N", 0.0, 0.5, 0.4116], ["N", 0.1667, 0.8333, 0.4116], ["N", 0.0, 0.0, 0.4116], ["N", 0.1667, 0.3333, 0.4116], ["N", 0.3333, 0.6667, 0.4116], ["N", 0.3333, 0.1667, 0.4116], ["N", 0.5, 0.5, 0.4116], ["N", 0.6667, 0.8333, 0.4116], ["N", 0.5, 0.0, 0.4116], ["N", 0.6667, 0.3333, 0.4116], ["N", 0.8333, 0.6667, 0.4116], ["N", 0.8333, 0.1667, 0.4116], ["Ga", 0.0, 0.5, 0.3706], ["Ga", 0.1667, 0.8333, 0.3706], ["Ga", 0.0, 0.0, 0.3706], ["Ga", 0.1667, 0.3333, 0.3706], ["Ga", 0.3333, 0.6667, 0.3706], ["Ga", 0.3333, 0.1667, 0.3706], ["Ga", 0.5, 0.5, 0.3706], ["Ga", 0.6667, 0.8333, 0.3706], ["Ga", 0.5, 0.0, 0.3706], ["Ga", 0.6667, 0.3333, 0.3706], ["Ga", 0.8333, 0.6667, 0.3706], ["Ga", 0.8333, 0.1667, 0.3706], ["N", 0.1667, 0.6667, 0.3572], ["N", 0.3333, 1.0, 0.3572], ["N", 0.1667, 0.1667, 0.3572], ["N", 0.3333, 0.5, 0.3572], ["N", 0.5, 0.8333, 0.3572], ["N", 0.5, 0.3333, 0.3572], ["N", 0.6667, 0.6667, 0.3572], ["N", 0.8333, 1.0, 0.3572], ["N", 0.6667, 0.1667, 0.3572], ["N", 0.8333, 0.5, 0.3572], ["N", 0.0, 0.8333, 0.3572], ["N", 1.0, 0.3333, 0.3572], ["H", 0.3333, 1.0, 0.3358], ["H", 0.1667, 0.1667, 0.3358], ["H", 0.3333, 0.5, 0.3358], ["H", 0.5, 0.8333, 0.3358], ["H", 0.6667, 0.6667, 0.3358], ["H", 0.6667, 0.1667, 0.3358], ["H", 0.8333, 0.5, 0.3358], ["H", 0.0, 0.8333, 0.3358], ["H", 1.0, 0.3333, 0.3358], ["Ga", 0.9973, 0.4956, 0.0018], ["Ga", 0.1641, 0.8247, 0.9993], ["Ga", 0.0155, 0.9996, 0.998], ["Ga", 0.1629, 0.331, 0.9982], ["Ga", 0.3345, 0.6571, 0.9993], ["Ga", 0.3443, 0.1658, 0.002], ["Ga", 0.5122, 0.4979, 0.9983], ["Ga", 0.6713, 0.8339, 0.0002], ["Ga", 0.5013, 0.9957, 0.0014], ["Ga", 0.6524, 0.3226, 0.0006], ["Ga", 0.8339, 0.6645, 0.9986], ["Ga", 0.8354, 0.1646, 0.0038], ["N", 0.1685, 0.6611, 0.0129], ["N", 0.3315, 0.9919, 0.0136], ["N", 0.1747, 0.1709, 0.0125], ["N", 0.3371, 0.4911, 0.0121], ["N", 0.4993, 0.8281, 0.0132], ["N", 0.4989, 0.3339, 0.0162], ["N", 0.6696, 0.6681, 0.0132], ["N", 0.8442, 0.9993, 0.0124], ["N", 0.6661, 0.1614, 0.0147], ["N", 0.8266, 0.492, 0.0125], ["N", 0.0007, 0.8288, 0.0133], ["N", 0.0034, 0.3323, 0.0153], ["Ga", 0.1676, 0.6666, 0.0541], ["Ga", 0.3326, 0.9986, 0.0546], ["Ga", 0.1675, 0.1681, 0.0538], ["Ga", 0.334, 0.4976, 0.0534], ["Ga", 0.4996, 0.8322, 0.0543], ["Ga", 0.4998, 0.3343, 0.0557], ["Ga", 0.6668, 0.6663, 0.0539], ["Ga", 0.8355, 0.9991, 0.054], ["Ga", 0.6662, 0.1665, 0.0552], ["Ga", 0.8317, 0.4991, 0.0539], ["Ga", 0.9997, 0.8328, 0.0539], ["Ga", 0.0016, 0.3339, 0.0553], ["N", 0.0, 0.5, 0.0679], ["N", 0.1667, 0.8333, 0.0679], ["N", 0.0, 0.0, 0.0679], ["N", 0.1667, 0.3333, 0.0679], ["N", 0.3333, 0.6667, 0.0679], ["N", 0.3333, 0.1667, 0.0679], ["N", 0.5, 0.5, 0.0679], ["N", 0.6667, 0.8333, 0.0679], ["N", 0.5, 0.0, 0.0679], ["N", 0.6667, 0.3333, 0.0679], ["N", 0.8333, 0.6667, 0.0679], ["N", 0.8333, 0.1667, 0.0679], ["Ga", 0.0, 0.5, 0.1089], ["Ga", 0.1667, 0.8333, 0.1089], ["Ga", 0.0, 0.0, 0.1089], ["Ga", 0.1667, 0.3333, 0.1089], ["Ga", 0.3333, 0.6667, 0.1089], ["Ga", 0.3333, 0.1667, 0.1089], ["Ga", 0.5, 0.5, 0.1089], ["Ga", 0.6667, 0.8333, 0.1089], ["Ga", 0.5, 0.0, 0.1089], ["Ga", 0.6667, 0.3333, 0.1089], ["Ga", 0.8333, 0.6667, 0.1089], ["Ga", 0.8333, 0.1667, 0.1089], ["N", 0.1667, 0.6667, 0.1224], ["N", 0.3333, 1.0, 0.1224], ["N", 0.1667, 0.1667, 0.1224], ["N", 0.3333, 0.5, 0.1224], ["N", 0.5, 0.8333, 0.1224], ["N", 0.5, 0.3333, 0.1224], ["N", 0.6667, 0.6667, 0.1224], ["N", 0.8333, 1.0, 0.1224], ["N", 0.6667, 0.1667, 0.1224], ["N", 0.8333, 0.5, 0.1224], ["N", 0.0, 0.8333, 0.1224], ["N", 1.0, 0.3333, 0.1224], ["Ga", 0.1667, 0.6667, 0.1634], ["Ga", 0.3333, 1.0, 0.1634], ["Ga", 0.1667, 0.1667, 0.1634], ["Ga", 0.3333, 0.5, 0.1634], ["Ga", 0.5, 0.8333, 0.1634], ["Ga", 0.5, 0.3333, 0.1634], ["Ga", 0.6667, 0.6667, 0.1634], ["Ga", 0.8333, 1.0, 0.1634], ["Ga", 0.6667, 0.1667, 0.1634], ["Ga", 0.8333, 0.5, 0.1634], ["Ga", 0.0, 0.8333, 0.1634], ["Ga", 1.0, 0.3333, 0.1634], ["N", 0.0, 0.5, 0.1768], ["N", 0.1667, 0.8333, 0.1768], ["N", 0.0, 0.0, 0.1768], ["N", 0.1667, 0.3333, 0.1768], ["N", 0.3333, 0.6667, 0.1768], ["N", 0.3333, 0.1667, 0.1768], ["N", 0.5, 0.5, 0.1768], ["N", 0.6667, 0.8333, 0.1768], ["N", 0.5, 0.0, 0.1768], ["N", 0.6667, 0.3333, 0.1768], ["N", 0.8333, 0.6667, 0.1768], ["N", 0.8333, 0.1667, 0.1768], ["Ga", 0.0, 0.5, 0.2179], ["Ga", 0.1667, 0.8333, 0.2179], ["Ga", 0.0, 0.0, 0.2179], ["Ga", 0.1667, 0.3333, 0.2179], ["Ga", 0.3333, 0.6667, 0.2179], ["Ga", 0.3333, 0.1667, 0.2179], ["Ga", 0.5, 0.5, 0.2179], ["Ga", 0.6667, 0.8333, 0.2179], ["Ga", 0.5, 0.0, 0.2179], ["Ga", 0.6667, 0.3333, 0.2179], ["Ga", 0.8333, 0.6667, 0.2179], ["Ga", 0.8333, 0.1667, 0.2179], ["N", 0.1667, 0.6667, 0.2313], ["N", 0.3333, 1.0, 0.2313], ["N", 0.1667, 0.1667, 0.2313], ["N", 0.3333, 0.5, 0.2313], ["N", 0.5, 0.8333, 0.2313], ["N", 0.5, 0.3333, 0.2313], ["N", 0.6667, 0.6667, 0.2313], ["N", 0.8333, 1.0, 0.2313], ["N", 0.6667, 0.1667, 0.2313], ["N", 0.8333, 0.5, 0.2313], ["N", 0.0, 0.8333, 0.2313], ["N", 1.0, 0.3333, 0.2313], ["H", 0.3333, 1.0, 0.2527], ["H", 0.1667, 0.1667, 0.2527], ["H", 0.3333, 0.5, 0.2527], ["H", 0.5, 0.8333, 0.2527], ["H", 0.6667, 0.6667, 0.2527], ["H", 0.6667, 0.1667, 0.2527], ["H", 0.8333, 0.5, 0.2527], ["H", 0.0, 0.8333, 0.2527], ["H", 1.0, 0.3333, 0.2527], ["Si", 0.9797, 0.3617, 0.7629], ["Si", 0.6408, 0.897, 0.7476], ["P", 0.0629, 0.7837, 0.8974], ["O", 0.3907, 0.4198, 0.7515], ["O", 0.3218, 0.352, 0.6587], ["O", 0.4472, 0.036, 0.6935], ["O", 0.363, 0.1237, 0.7971], ["O", 0.7512, 0.416, 0.7989], ["O", 0.0785, 0.7989, 0.7275], ["O", 0.6095, 0.1703, 0.925], ["O", 0.502, 0.1875, 0.9745], ["O", 0.4262, 0.6824, 0.6239], ["O", 0.3359, 0.0008, 0.7487], ["P", 0.9605, 0.3238, 0.9528], ["Si", 0.8553, 0.3683, 0.7072], ["P", 0.7595, 0.9683, 0.8867], ["Si", 0.5355, 0.5376, 0.8966], ["O", 0.86, 0.3511, 0.838], ["O", 0.1975, 0.4779, 0.6774], ["O", 0.1891, 0.7654, 0.772], ["Si", 0.3652, 0.2621, 0.8086], ["O", 0.5235, 0.7653, 0.8235], ["Si", 0.7788, 0.6812, 0.7744], ["O", 0.4067, 0.5048, 0.9175], ["Si", 0.598, 0.8981, 0.9397], ["O", 0.8454, 0.6691, 0.9607], ["O", 0.5579, 0.9518, 0.7285], ["O", 0.486, 0.2704, 0.6749], ["Si", 0.2799, 0.4094, 0.7756], ["O", 0.6688, 0.6815, 0.7972], ["O", 0.8475, 0.7328, 0.707], ["O", 0.747, 0.4266, 0.9293], ["O", 0.8405, 0.5586, 0.8453], ["O", 0.4429, 0.1351, 0.8743], ["Si", 0.4452, 0.8942, 0.7033], ["Si", 0.854, 0.9756, 0.6423], ["Si", 0.2177, 0.6587, 0.8859], ["O", 0.7849, 0.5148, 0.6693], ["O", 0.5399, 0.6287, 0.8696], ["O", 0.701, 0.388, 0.6242], ["O", 0.5146, 0.3882, 0.8849], ["Si", 0.3408, 0.2143, 0.6583], ["O", 0.4777, 0.7702, 0.9218], ["O", 0.0899, 0.31, 0.9589], ["O", 0.7272, 0.9962, 0.7739], ["O", 0.7989, 0.6483, 0.6247], ["Si", 0.0434, 0.6543, 0.7865], ["O", 0.2128, 0.7956, 0.898], ["O", 0.7984, 0.0671, 0.6612], ["O", 0.9287, 0.5335, 0.7124], ["O", 0.2178, 0.5704, 0.9125], ["P", 0.4819, 0.2716, 0.863], ["Si", 0.0609, 0.0648, 0.6836], ["O", 0.1181, 0.8422, 0.6241], ["O", 0.0849, 0.666, 0.8192], ["O", 0.8453, 0.2457, 0.625], ["O", 0.1467, 0.366, 0.629], ["O", 0.3517, 0.7081, 0.866], ["O", 0.968, 0.5626, 0.6301], ["O", 0.83, 0.1984, 0.9661], ["O", 0.6775, 0.5468, 0.7544], ["O", 0.8585, 0.8291, 0.7579], ["Si", 0.4072, 0.7921, 0.6437], ["O", 0.9848, 0.4647, 0.9637], ["O", 0.8731, 0.2496, 0.7853], ["O", 0.7327, 0.8844, 0.7223], ["O", 0.0088, 0.0139, 0.7156], ["O", 0.2366, 0.7113, 0.646], ["O", 0.7201, 0.8582, 0.6263], ["Si", 0.4842, 0.0993, 0.946], ["Si", 0.7202, 0.1178, 0.7918], ["O", 0.6728, 0.6078, 0.9158], ["O", 0.1347, 0.3815, 0.7628], ["O", 0.372, 0.2747, 0.8427], ["Si", 0.2266, 0.8388, 0.7416], ["O", 0.59, 0.4702, 0.9654], ["O", 0.5132, 0.9702, 0.9578], ["O", 0.9343, 0.938, 0.6658], ["O", 0.6859, 0.2802, 0.7082], ["O", 0.0742, 0.2147, 0.6741], ["O", 0.713, 0.0013, 0.9161], ["O", 0.1076, 0.0302, 0.9637], ["O", 0.5047, 0.395, 0.7961], ["O", 0.3497, 0.1718, 0.6268], ["O", 0.5088, 0.2648, 0.7511], ["O", 0.0893, 0.9162, 0.9135], ["O", 0.6704, 0.8521, 0.9625], ["Si", 0.9677, 0.691, 0.7043], ["O", 0.9143, 0.3117, 0.7317], ["O", 0.2363, 0.2765, 0.7969], ["Si", 0.3576, 0.6098, 0.9303], ["O", 0.0479, 0.7384, 0.6747], ["O", 0.9494, 0.652, 0.9082], ["Si", 0.5282, 0.4116, 0.762], ["P", 0.7979, 0.2028, 0.6549], ["O", 0.4624, 0.9381, 0.6267], ["Si", 0.5068, 0.7457, 0.8569], ["O", 0.3675, 0.5497, 0.7946], ["P", 0.1854, 0.3628, 0.6605], ["Si", 0.8686, 0.8669, 0.7249], ["Si", 0.4475, 0.1209, 0.7691], ["Si", 0.1682, 0.9531, 0.9444], ["O", 0.9141, 0.6822, 0.7868], ["O", 0.5792, 0.1092, 0.7799], ["O", 0.6475, 0.1715, 0.6587], ["O", 0.3365, 0.6067, 0.9631], ["Si", 0.7203, 0.5493, 0.9424], ["O", 0.9083, 0.3133, 0.9219], ["O", 0.6177, 0.8982, 0.8701], ["O", 0.4702, 0.8236, 0.6756], ["O", 0.8349, 0.8925, 0.8885], ["O", 0.1682, 0.8267, 0.9613], ["O", 0.0767, 0.5721, 0.8677], ["Si", 0.7793, 0.1988, 0.8542], ["P", 0.7663, 0.4163, 0.8291], ["Si", 0.5648, 0.192, 0.6856], ["O", 0.89, 0.3191, 0.6761], ["O", 0.5307, 0.7551, 0.764], ["Si", 0.0119, 0.6488, 0.8489], ["O", 0.8444, 0.1141, 0.8709], ["O", 0.9765, 0.075, 0.6207], ["Si", 0.0988, 0.7209, 0.6449], ["O", 0.6181, 0.3328, 0.8434], ["O", 0.332, 0.056, 0.9352], ["O", 0.2991, 0.7873, 0.7185], ["O", 0.7021, 0.1029, 0.8264], ["O", 0.2137, 0.0882, 0.6761], ["P", 0.8021, 0.5251, 0.6389], ["O", 0.045, 0.7958, 0.8645], ["Si", 0.7534, 0.301, 0.914], ["O", 0.9987, 0.5101, 0.7711], ["O", 0.7369, 0.2617, 0.8812], ["Si", 0.5234, 0.6871, 0.7947]]}, "definitions": "The barrier for holes is the channel's valence edge less the insulator's, and that for electrons is the insulator's conduction edge less the channel's. By our own rule, the glass's valence edge passes over one filled level for every 20 anions, which in oxides usually puts it 0.2 to 0.7 eV under the highest, and with nitrogen can put it further. Its conduction edge passes over up to as many empty levels that are spread over fewer than ten atoms.", "run_times": ["r²SCAN and HSE06 on the channel's crystal (4 atoms): 11 s on 16 vCPUs (Intel Xeon).", "melt, quench and vibrations of the glass with PET-MAD, 6 runs (124 atoms): 1,257 to 6,115 s each on 4 vCPUs (AMD EPYC, Intel Xeon).", "r²SCAN relaxation of the glass in the DFT code, 6 runs (124 atoms): 129 to 330 s each on 16 vCPUs (AMD EPYC, Intel Xeon).", "levels of the glass in the DFT code, once with HSE06 and twice with dielectric-dependent PBE0, 6 runs (124 atoms): 301 to 378 s each on 16 vCPUs (AMD EPYC).", "melt and quench of the insulator on the channel with PET-MAD, 10 runs (301 atoms): 1,479 to 1,804 s each on 16 vCPUs (AMD EPYC).", "r²SCAN relaxation of the stack in the DFT code, 10 runs (391 atoms): 347 to 816 s each on 16 vCPUs (AMD EPYC, Intel Xeon)."]}